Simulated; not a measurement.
{"material": "amorphous Hf₀.₈Al₀.₂O₁.₉ on 3C-SiC", "family": "amorphous insulators on silicon, germanium and other cubic channels", "design": {"channel": "3C-SiC", "host": "Hf", "guest": "Al", "share": 0.2, "nitrogen": 0}, "what": "one periodic stack of amorphous Hf₀.₈Al₀.₂O₁.₉ and 3C-SiC(001), with two interfaces", "formula": "Al6Hf24C60O77Si70", "method": "A stack is periodic, with two abrupt interfaces on 3C-SiC(001), and has no native oxide, interlayer, hydrogen or fixed charge. Both of the channel's faces end in Si. The insulator has just enough extra anions to take the electrons of the faces' cut bonds. The insulator was melted and quenched between the faces by the learned potential PET-MAD, with every mass set to 25 u, under restraints that keep the channel whole, its back bonds free of anions, the anions apart and the film unpolarised. Then r²SCAN relaxed it for up to about eight steps at one k-point, with the channel's inner planes held, and lined up the two sides by the potentials at their atoms. The insulator's edges are medians over 6 cells of the glass alone, which PET-MAD quenched and r²SCAN relaxed. They are from PBE0 with 1/ε∞ of exact exchange, in one snapshot of PET-MAD's zero-point and 300 K vibrations. The channel's edges are HSE06's at r²SCAN's lattice, with the valence edge raised as spin–orbit coupling raises r²SCAN's. The code is our DFT code, but for the channel's lattice and spin–orbit shift and the glass's ε∞, which are VASP's.", "check_against_measurements": {"summary": "This method failed its check, against internal photoemission from one group on 12 channels and photoemission from seven groups on silicon. Between channels, a change in the insulator's conduction edge over the channel's valence edge was 0.68 eV off (root mean square), where 0.5 was allowed and predicting no change gives 0.70. A change of insulator was 0.69 eV off for electrons, against 0.64, and 0.87 for holes, against 0.92. Without silica, both were about twice as far off as predicting no change. Against internal photoemission, the conduction edges of insulators other than silica lay 0.5 eV too low on silicon, on average, and 0.5 eV too high on germanium. Barriers for holes were 0.7 eV too high on average, and Al₂O₃'s and HfO₂'s on silicon 0.9 to 2.3 eV too high. Nine of the alloy channels weren't compared, SiGe among them. The channel's gap, which the barrier for electrons subtracts, is unchecked, as are the density, the permittivity and the bonds.", "properties": {}}, "caveats": ["The potential feels no long-range field, and it sets where the ions near the interface end up, and so the interface's dipole. Melting eight pairs again in r²SCAN moved their mean barriers by up to 0.7 eV, and the standard errors leave that out.", "A stack has a gap if r²SCAN gives it over 0.3 eV at its one k-point. The others are averaged in, and the mean is unsound if they are the majority.", "By our own rule, a cell is partly crystallised if its cations' strongest Bragg peak is over half a perfect crystal's. Glassy ones have 0.15 to 0.4 of it, and some lie between.", "The hybrid's gaps of these glasses can miss those of real films by about 2 eV either way. Silica's is 9.9 eV against a measured 8.9 (Afanas'ev and Stesmans, 2000)."], "this_stack": {"electron_barrier_ev": 2.2, "hole_barrier_ev": 1.968, "r2scan_gap_at_one_k_point_ev": 2.665}, "mean_of_all_stacks": {"electron_barrier_ev": 2.66, "hole_barrier_ev": 1.508, "percent_with_a_gap": 100.0}, "partly_crystallised": false, "strongest_bragg_peak_of_the_cations": 0.384, "mean_atom_of_the_channel_faces": {"bonds_to_insulator_anions": 2.0, "bonds_to_insulator_cations": 0.0, "bonds_along_the_face": 0.0, "share_with_under_four_bonds": 0.0}, "largest_force_left_ev_angstrom": 0.104, "quench_ps": 13.8, "structure_from_learned_potential": {"lattice_angstrom": [[8.708, 4.354, 0.0], [-4.354, 8.708, 0.0], [0.0, 0.0, 29.776]], "sites_fractional": [["Si", 0.9928, 0.9989, 0.4368], ["Si", 0.2779, 0.0942, 0.4345], ["Si", 0.2067, 0.4038, 0.4347], ["Si", 0.4842, 0.4964, 0.434], ["Si", 0.4104, 0.8048, 0.4354], ["Si", 0.7005, 0.8991, 0.4368], ["Si", 0.5631, 0.193, 0.4441], ["Si", 0.929, 0.3026, 0.4374], ["Si", 0.7729, 0.5734, 0.443], ["Si", 0.1229, 0.7166, 0.4432], ["C", 0.2462, 0.2498, 0.3994], ["C", 0.3472, 0.9499, 0.4001], ["C", 0.4484, 0.6513, 0.3998], ["C", 0.5437, 0.3428, 0.4027], ["C", 0.6456, 0.0544, 0.4048], ["C", 0.7522, 0.7408, 0.4054], ["C", 0.8486, 0.4449, 0.4031], ["C", 0.9518, 0.1495, 0.4006], ["C", 0.0519, 0.8493, 0.4028], ["C", 0.15, 0.5592, 0.4036], ["Si", 0.0983, 0.1993, 0.3637], ["Si", 0.1981, 0.8987, 0.3646], ["Si", 0.2978, 0.6025, 0.3647], ["Si", 0.3979, 0.2973, 0.3644], ["Si", 0.4991, 0.0017, 0.3653], ["Si", 0.6018, 0.6981, 0.3654], ["Si", 0.6983, 0.3949, 0.3663], ["Si", 0.7973, 0.1029, 0.3664], ["Si", 0.9012, 0.7956, 0.3671], ["Si", 0.9986, 0.5037, 0.3667], ["C", 0.15, 0.05, 0.329], ["C", 0.45, 0.15, 0.329], ["C", 0.35, 0.45, 0.329], ["C", 0.65, 0.55, 0.329], ["C", 0.55, 0.85, 0.329], ["C", 0.85, 0.95, 0.329], ["C", 0.75, 0.25, 0.329], ["C", 0.05, 0.35, 0.329], ["C", 0.95, 0.65, 0.329], ["C", 0.25, 0.75, 0.329], ["Si", 0.0, 0.0, 0.2925], ["Si", 0.3, 0.1, 0.2925], ["Si", 0.2, 0.4, 0.2925], ["Si", 0.5, 0.5, 0.2925], ["Si", 0.4, 0.8, 0.2925], ["Si", 0.7, 0.9, 0.2925], ["Si", 0.6, 0.2, 0.2925], ["Si", 0.9, 0.3, 0.2925], ["Si", 0.8, 0.6, 0.2925], ["Si", 0.1, 0.7, 0.2925], ["C", 0.25, 0.25, 0.2559], ["C", 0.35, 0.95, 0.2559], ["C", 0.45, 0.65, 0.2559], ["C", 0.55, 0.35, 0.2559], ["C", 0.65, 0.05, 0.2559], ["C", 0.75, 0.75, 0.2559], ["C", 0.85, 0.45, 0.2559], ["C", 0.95, 0.15, 0.2559], ["C", 0.05, 0.85, 0.2559], ["C", 0.15, 0.55, 0.2559], ["Si", 0.1, 0.2, 0.2193], ["Si", 0.2, 0.9, 0.2193], ["Si", 0.3, 0.6, 0.2193], ["Si", 0.4, 0.3, 0.2193], ["Si", 0.5, 1.0, 0.2193], ["Si", 0.6, 0.7, 0.2193], ["Si", 0.7, 0.4, 0.2193], ["Si", 0.8, 0.1, 0.2193], ["Si", 0.9, 0.8, 0.2193], ["Si", 1.0, 0.5, 0.2193], ["C", 0.15, 0.05, 0.1828], ["C", 0.45, 0.15, 0.1828], ["C", 0.35, 0.45, 0.1828], ["C", 0.65, 0.55, 0.1828], ["C", 0.55, 0.85, 0.1828], ["C", 0.85, 0.95, 0.1828], ["C", 0.75, 0.25, 0.1828], ["C", 0.05, 0.35, 0.1828], ["C", 0.95, 0.65, 0.1828], ["C", 0.25, 0.75, 0.1828], ["Si", 0.0, 0.0, 0.1462], ["Si", 0.3, 0.1, 0.1462], ["Si", 0.2, 0.4, 0.1462], ["Si", 0.5, 0.5, 0.1462], ["Si", 0.4, 0.8, 0.1462], ["Si", 0.7, 0.9, 0.1462], ["Si", 0.6, 0.2, 0.1462], ["Si", 0.9, 0.3, 0.1462], ["Si", 0.8, 0.6, 0.1462], ["Si", 0.1, 0.7, 0.1462], ["C", 0.25, 0.25, 0.1097], ["C", 0.35, 0.95, 0.1097], ["C", 0.45, 0.65, 0.1097], ["C", 0.55, 0.35, 0.1097], ["C", 0.65, 0.05, 0.1097], ["C", 0.75, 0.75, 0.1097], ["C", 0.85, 0.45, 0.1097], ["C", 0.95, 0.15, 0.1097], ["C", 0.05, 0.85, 0.1097], ["C", 0.15, 0.55, 0.1097], ["Si", 0.0944, 0.1991, 0.0713], ["Si", 0.1989, 0.9006, 0.0733], ["Si", 0.3048, 0.6002, 0.0723], ["Si", 0.4014, 0.3011, 0.0733], ["Si", 0.4986, 0.9989, 0.0734], ["Si", 0.5957, 0.6998, 0.0725], ["Si", 0.7004, 0.4001, 0.0743], ["Si", 0.8047, 0.1009, 0.0721], ["Si", 0.9014, 0.8016, 0.0737], ["Si", 0.9987, 0.4988, 0.0734], ["C", 0.1456, 0.0481, 0.0344], ["C", 0.4498, 0.1495, 0.0379], ["C", 0.3566, 0.4507, 0.0339], ["C", 0.6502, 0.5491, 0.038], ["C", 0.5439, 0.8496, 0.0338], ["C", 0.8555, 0.9496, 0.0343], ["C", 0.7513, 0.2525, 0.0369], ["C", 0.0435, 0.35, 0.0335], ["C", 0.9508, 0.6511, 0.0387], ["C", 0.2521, 0.751, 0.0372], ["Si", 0.0124, 0.9682, 0.9941], ["Si", 0.296, 0.1141, 0.002], ["Si", 0.2005, 0.3996, 0.0005], ["Si", 0.5213, 0.4734, 0.9978], ["Si", 0.3814, 0.8265, 0.9972], ["Si", 0.7002, 0.9005, 0.0013], ["Si", 0.6046, 0.1869, 0.003], ["Si", 0.8793, 0.3318, 0.9961], ["Si", 0.7957, 0.6171, 0.0037], ["Si", 0.1055, 0.6839, 0.0033], ["O", 0.6602, 0.5878, 0.6407], ["Hf", 0.476, 0.5301, 0.7333], ["Hf", 0.3137, 0.8733, 0.6977], ["O", 0.7667, 0.6685, 0.8228], ["Hf", 0.669, 0.844, 0.8351], ["O", 0.5532, 0.854, 0.4626], ["O", 0.5101, 0.8035, 0.6078], ["O", 0.3803, 0.6648, 0.6864], ["O", 0.5232, 0.2346, 0.6217], ["Hf", 0.3073, 0.4393, 0.8265], ["O", 0.6395, 0.6747, 0.7317], ["O", 0.4958, 0.918, 0.8055], ["O", 0.6159, 0.5443, 0.4625], ["O", 0.853, 0.1565, 0.7087], ["O", 0.3578, 0.0754, 0.7377], ["Hf", 0.0289, 0.2889, 0.7972], ["O", 0.8609, 0.7586, 0.66], ["Hf", 0.8945, 0.6902, 0.5385], ["O", 0.072, 0.3557, 0.4621], ["O", 0.0158, 0.6804, 0.5934], ["O", 0.6921, 0.3736, 0.8653], ["Hf", 0.5695, 0.5901, 0.5809], ["O", 0.296, 0.5644, 0.7683], ["Hf", 0.1419, 0.6867, 0.7954], ["O", 0.9714, 0.2869, 0.5603], ["O", 0.9714, 0.714, 0.7547], ["O", 0.0713, 0.0932, 0.7708], ["O", 0.0593, 0.3076, 0.7254], ["O", 0.6777, 0.735, 0.5416], ["Al", 0.659, 0.3457, 0.8081], ["O", 0.8438, 0.4859, 0.9746], ["Hf", 0.2511, 0.0224, 0.8012], ["O", 0.0703, 0.9554, 0.6945], ["O", 0.8537, 0.2547, 0.9496], ["O", 0.4628, 0.007, 0.5583], ["O", 0.9947, 0.0349, 0.945], ["Al", 0.8106, 0.3422, 0.7136], ["O", 0.166, 0.9813, 0.5804], ["O", 0.745, 0.9702, 0.8788], ["O", 0.8764, 0.8873, 0.5671], ["O", 0.1511, 0.5436, 0.9749], ["Hf", 0.411, 0.1935, 0.6762], ["Hf", 0.3502, 0.7957, 0.8879], ["O", 0.3468, 0.4485, 0.4626], ["Hf", 0.8668, 0.1177, 0.9022], ["O", 0.7126, 0.147, 0.5697], ["Hf", 0.4832, 0.2204, 0.5537], ["Hf", 0.7886, 0.3347, 0.5353], ["O", 0.0908, 0.481, 0.8135], ["O", 0.7006, 0.9553, 0.6353], ["O", 0.5512, 0.5619, 0.9534], ["O", 0.7599, 0.9309, 0.774], ["Hf", 0.6435, 0.7764, 0.6679], ["O", 0.3927, 0.433, 0.8855], ["Hf", 0.8959, 0.5551, 0.6391], ["Al", 0.1719, 0.3866, 0.6887], ["O", 0.2493, 0.6588, 0.8532], ["Hf", 0.6606, 0.927, 0.5703], ["O", 0.3735, 0.5648, 0.5938], ["Hf", 0.0117, 0.8783, 0.6219], ["Al", 0.3426, 0.9209, 0.5975], ["O", 0.4104, 0.1374, 0.4642], ["Hf", 0.8021, 0.5916, 0.7619], ["O", 0.8445, 0.5361, 0.491], ["O", 0.8174, 0.3477, 0.6492], ["O", 0.5987, 0.1498, 0.6966], ["O", 0.5559, 0.3205, 0.9743], ["O", 0.2759, 0.7596, 0.4645], ["O", 0.248, 0.2551, 0.9744], ["O", 0.2427, 0.2475, 0.8126], ["O", 0.512, 0.4664, 0.8026], ["O", 0.9553, 0.091, 0.6309], ["O", 0.1252, 0.5236, 0.6547], ["Hf", 0.5719, 0.5144, 0.8899], ["O", 0.5883, 0.4057, 0.5536], ["O", 0.2869, 0.2542, 0.559], ["O", 0.5165, 0.8889, 0.7059], ["O", 0.6068, 0.2344, 0.4947], ["O", 0.0626, 0.8168, 0.9739], ["O", 0.9581, 0.1957, 0.8506], ["O", 0.6552, 0.046, 0.9743], ["O", 0.8424, 0.2473, 0.4779], ["Hf", 0.7336, 0.1633, 0.6413], ["O", 0.3641, 0.7413, 0.9511], ["O", 0.2888, 0.9711, 0.864], ["O", 0.0656, 0.8777, 0.815], ["O", 0.2263, 0.7989, 0.6343], ["O", 0.2482, 0.8384, 0.7603], ["O", 0.1373, 0.0485, 0.4628], ["O", 0.7514, 0.7582, 0.975], ["O", 0.8309, 0.3773, 0.781], ["O", 0.8459, 0.9482, 0.463], ["O", 0.1723, 0.2306, 0.6548], ["Al", 0.2726, 0.6213, 0.6372], ["O", 0.8877, 0.5097, 0.7063], ["O", 0.5994, 0.1869, 0.7954], ["Hf", 0.9606, 0.9245, 0.7583], ["Hf", 0.1187, 0.1847, 0.5872], ["O", 0.3452, 0.9794, 0.9735], ["O", 0.6418, 0.4078, 0.7287], ["O", 0.8202, 0.5206, 0.5746], ["O", 0.349, 0.0195, 0.6478], ["Al", 0.0278, 0.141, 0.688], ["Hf", 0.5768, 0.035, 0.7557], ["O", 0.029, 0.718, 0.4874], ["O", 0.537, 0.7211, 0.8722], ["O", 0.352, 0.3846, 0.6993]]}, "structure_after_r2scan": {"lattice_angstrom": [[8.708, 4.354, 0.0], [-4.354, 8.708, 0.0], [0.0, 0.0, 29.776]], "sites_fractional": [["Si", 0.9952, 0.9987, 0.4371], ["Si", 0.2803, 0.0941, 0.4345], ["Si", 0.2078, 0.4042, 0.4349], ["Si", 0.4861, 0.4973, 0.4342], ["Si", 0.4121, 0.805, 0.4348], ["Si", 0.7009, 0.9001, 0.4371], ["Si", 0.5627, 0.1979, 0.4458], ["Si", 0.9283, 0.3037, 0.4383], ["Si", 0.7749, 0.5791, 0.4429], ["Si", 0.1266, 0.7184, 0.4427], ["C", 0.2468, 0.25, 0.3997], ["C", 0.3479, 0.9499, 0.3999], ["C", 0.4498, 0.6513, 0.3997], ["C", 0.5442, 0.3438, 0.4029], ["C", 0.6465, 0.0567, 0.4057], ["C", 0.7529, 0.7429, 0.4052], ["C", 0.8493, 0.4468, 0.4038], ["C", 0.9514, 0.1502, 0.4016], ["C", 0.0528, 0.8499, 0.4026], ["C", 0.151, 0.5595, 0.4038], ["Si", 0.0984, 0.1997, 0.3642], ["Si", 0.1991, 0.8991, 0.3646], ["Si", 0.2987, 0.6029, 0.3649], ["Si", 0.3985, 0.2974, 0.3647], ["Si", 0.5, 0.0029, 0.3659], ["Si", 0.6024, 0.6984, 0.3655], ["Si", 0.6987, 0.3957, 0.3668], ["Si", 0.7974, 0.1033, 0.367], ["Si", 0.9018, 0.7964, 0.367], ["Si", 0.9992, 0.5038, 0.367], ["C", 0.15, 0.05, 0.329], ["C", 0.45, 0.15, 0.329], ["C", 0.35, 0.45, 0.329], ["C", 0.65, 0.55, 0.329], ["C", 0.55, 0.85, 0.329], ["C", 0.85, 0.95, 0.329], ["C", 0.75, 0.25, 0.329], ["C", 0.05, 0.35, 0.329], ["C", 0.95, 0.65, 0.329], ["C", 0.25, 0.75, 0.329], ["Si", 0.0, 0.0, 0.2925], ["Si", 0.3, 0.1, 0.2925], ["Si", 0.2, 0.4, 0.2925], ["Si", 0.5, 0.5, 0.2925], ["Si", 0.4, 0.8, 0.2925], ["Si", 0.7, 0.9, 0.2925], ["Si", 0.6, 0.2, 0.2925], ["Si", 0.9, 0.3, 0.2925], ["Si", 0.8, 0.6, 0.2925], ["Si", 0.1, 0.7, 0.2925], ["C", 0.25, 0.25, 0.2559], ["C", 0.35, 0.95, 0.2559], ["C", 0.45, 0.65, 0.2559], ["C", 0.55, 0.35, 0.2559], ["C", 0.65, 0.05, 0.2559], ["C", 0.75, 0.75, 0.2559], ["C", 0.85, 0.45, 0.2559], ["C", 0.95, 0.15, 0.2559], ["C", 0.05, 0.85, 0.2559], ["C", 0.15, 0.55, 0.2559], ["Si", 0.1, 0.2, 0.2193], ["Si", 0.2, 0.9, 0.2193], ["Si", 0.3, 0.6, 0.2193], ["Si", 0.4, 0.3, 0.2193], ["Si", 0.5, 1.0, 0.2193], ["Si", 0.6, 0.7, 0.2193], ["Si", 0.7, 0.4, 0.2193], ["Si", 0.8, 0.1, 0.2193], ["Si", 0.9, 0.8, 0.2193], ["Si", 1.0, 0.5, 0.2193], ["C", 0.15, 0.05, 0.1828], ["C", 0.45, 0.15, 0.1828], ["C", 0.35, 0.45, 0.1828], ["C", 0.65, 0.55, 0.1828], ["C", 0.55, 0.85, 0.1828], ["C", 0.85, 0.95, 0.1828], ["C", 0.75, 0.25, 0.1828], ["C", 0.05, 0.35, 0.1828], ["C", 0.95, 0.65, 0.1828], ["C", 0.25, 0.75, 0.1828], ["Si", 0.0, 0.0, 0.1462], ["Si", 0.3, 0.1, 0.1462], ["Si", 0.2, 0.4, 0.1462], ["Si", 0.5, 0.5, 0.1462], ["Si", 0.4, 0.8, 0.1462], ["Si", 0.7, 0.9, 0.1462], ["Si", 0.6, 0.2, 0.1462], ["Si", 0.9, 0.3, 0.1462], ["Si", 0.8, 0.6, 0.1462], ["Si", 0.1, 0.7, 0.1462], ["C", 0.25, 0.25, 0.1097], ["C", 0.35, 0.95, 0.1097], ["C", 0.45, 0.65, 0.1097], ["C", 0.55, 0.35, 0.1097], ["C", 0.65, 0.05, 0.1097], ["C", 0.75, 0.75, 0.1097], ["C", 0.85, 0.45, 0.1097], ["C", 0.95, 0.15, 0.1097], ["C", 0.05, 0.85, 0.1097], ["C", 0.15, 0.55, 0.1097], ["Si", 0.0957, 0.1989, 0.0717], ["Si", 0.1991, 0.9004, 0.0739], ["Si", 0.3048, 0.5993, 0.0726], ["Si", 0.4019, 0.3012, 0.0729], ["Si", 0.4988, 0.9992, 0.0738], ["Si", 0.5968, 0.6987, 0.073], ["Si", 0.7004, 0.4, 0.0741], ["Si", 0.805, 0.1011, 0.0719], ["Si", 0.9022, 0.8017, 0.0733], ["Si", 0.9986, 0.4984, 0.0734], ["C", 0.1487, 0.0475, 0.0352], ["C", 0.4494, 0.1478, 0.0377], ["C", 0.3581, 0.4518, 0.0336], ["C", 0.6504, 0.5493, 0.0381], ["C", 0.5462, 0.8499, 0.0355], ["C", 0.8576, 0.9513, 0.0337], ["C", 0.7515, 0.252, 0.0368], ["C", 0.0445, 0.3488, 0.034], ["C", 0.9512, 0.6507, 0.0387], ["C", 0.2509, 0.7507, 0.0385], ["Si", 0.0187, 0.9706, 0.9947], ["Si", 0.2965, 0.1127, 0.0019], ["Si", 0.2014, 0.3996, 0.0013], ["Si", 0.5241, 0.4757, 0.9966], ["Si", 0.3861, 0.8199, 0.001], ["Si", 0.701, 0.9005, 0.0019], ["Si", 0.6039, 0.1873, 0.0031], ["Si", 0.8816, 0.3289, 0.9967], ["Si", 0.7966, 0.6147, 0.0039], ["Si", 0.1059, 0.6841, 0.0037], ["O", 0.6791, 0.6239, 0.6422], ["Hf", 0.5093, 0.5506, 0.7304], ["Hf", 0.3385, 0.8973, 0.6993], ["O", 0.7308, 0.6911, 0.831], ["Hf", 0.6681, 0.8865, 0.8383], ["O", 0.5537, 0.8536, 0.4623], ["O", 0.5346, 0.8387, 0.6116], ["O", 0.3928, 0.6908, 0.6879], ["O", 0.5419, 0.2787, 0.6269], ["Hf", 0.35, 0.4529, 0.8205], ["O", 0.6567, 0.702, 0.7345], ["O", 0.505, 0.9655, 0.8049], ["O", 0.619, 0.5447, 0.4625], ["O", 0.8666, 0.1991, 0.7099], ["O", 0.3917, 0.1164, 0.7415], ["Hf", 0.0562, 0.3261, 0.7963], ["O", 0.879, 0.7987, 0.6604], ["Hf", 0.904, 0.7243, 0.5383], ["O", 0.0728, 0.3569, 0.4623], ["O", 0.0303, 0.7157, 0.5932], ["O", 0.7025, 0.422, 0.8689], ["Hf", 0.5905, 0.6264, 0.5819], ["O", 0.3522, 0.6208, 0.7793], ["Hf", 0.184, 0.7232, 0.8036], ["O", 0.985, 0.3234, 0.5618], ["O", 0.9965, 0.7453, 0.7719], ["O", 0.089, 0.1427, 0.7581], ["O", 0.05, 0.3844, 0.7291], ["O", 0.6897, 0.7749, 0.5426], ["Al", 0.6951, 0.366, 0.814], ["O", 0.8457, 0.4822, 0.9754], ["Hf", 0.2908, 0.0551, 0.8043], ["O", 0.0798, 0.9703, 0.6951], ["O", 0.8636, 0.2475, 0.9502], ["O", 0.4777, 0.0456, 0.5634], ["O", 0.0276, 0.0433, 0.9457], ["Al", 0.848, 0.3922, 0.7143], ["O", 0.1815, 0.0225, 0.5837], ["O", 0.7761, 0.9945, 0.88], ["O", 0.8912, 0.9228, 0.5682], ["O", 0.1514, 0.5433, 0.976], ["Hf", 0.4256, 0.2286, 0.6804], ["Hf", 0.3506, 0.8604, 0.9025], ["O", 0.3482, 0.4491, 0.4628], ["Hf", 0.9094, 0.1298, 0.9003], ["O", 0.7263, 0.1869, 0.5732], ["Hf", 0.4974, 0.2592, 0.5587], ["Hf", 0.8033, 0.3677, 0.5354], ["O", 0.1398, 0.5113, 0.8149], ["O", 0.718, 0.9986, 0.6381], ["O", 0.5674, 0.5621, 0.9526], ["O", 0.7843, 0.9422, 0.7751], ["Hf", 0.6673, 0.8122, 0.6692], ["O", 0.416, 0.5084, 0.8774], ["Hf", 0.9129, 0.5926, 0.6396], ["Al", 0.178, 0.4212, 0.6911], ["O", 0.2368, 0.7462, 0.8655], ["Hf", 0.6787, 0.9678, 0.5732], ["O", 0.3962, 0.5967, 0.5955], ["Hf", 0.0284, 0.9109, 0.6226], ["Al", 0.3561, 0.9612, 0.6005], ["O", 0.4121, 0.1358, 0.4642], ["Hf", 0.8211, 0.6392, 0.7685], ["O", 0.8466, 0.5583, 0.4922], ["O", 0.8618, 0.3871, 0.6506], ["O", 0.6137, 0.1729, 0.6975], ["O", 0.5545, 0.3208, 0.9751], ["O", 0.2796, 0.7587, 0.4641], ["O", 0.2486, 0.2547, 0.9751], ["O", 0.2599, 0.2671, 0.8122], ["O", 0.5418, 0.4517, 0.7932], ["O", 0.97, 0.1214, 0.6339], ["O", 0.1418, 0.5561, 0.6548], ["Hf", 0.5983, 0.5799, 0.8887], ["O", 0.6056, 0.4396, 0.5546], ["O", 0.3026, 0.2904, 0.5704], ["O", 0.5383, 0.9145, 0.7097], ["O", 0.6014, 0.2496, 0.4963], ["O", 0.0632, 0.8174, 0.9744], ["O", 0.9749, 0.2325, 0.8481], ["O", 0.6505, 0.044, 0.9757], ["O", 0.8428, 0.2597, 0.4809], ["Hf", 0.7506, 0.2073, 0.6453], ["O", 0.3785, 0.7336, 0.9559], ["O", 0.3283, 0.0332, 0.869], ["O", 0.1009, 0.9483, 0.8185], ["O", 0.2482, 0.8314, 0.6343], ["O", 0.2588, 0.8755, 0.7607], ["O", 0.1397, 0.048, 0.4629], ["O", 0.7524, 0.7578, 0.9758], ["O", 0.8461, 0.4299, 0.7837], ["O", 0.8478, 0.9475, 0.4639], ["O", 0.1781, 0.2576, 0.6631], ["Al", 0.2902, 0.6529, 0.6374], ["O", 0.8886, 0.5749, 0.7088], ["O", 0.6712, 0.1978, 0.8009], ["Hf", 0.9933, 0.9564, 0.7625], ["Hf", 0.1261, 0.2219, 0.5927], ["O", 0.3435, 0.9742, 0.9725], ["O", 0.6606, 0.4278, 0.7157], ["O", 0.8302, 0.5597, 0.5756], ["O", 0.366, 0.0527, 0.6523], ["Al", 0.0405, 0.1567, 0.6929], ["Hf", 0.6109, 0.0701, 0.7554], ["O", 0.0378, 0.729, 0.4879], ["O", 0.5361, 0.7966, 0.8822], ["O", 0.3539, 0.414, 0.7067]]}, "definitions": "The barrier for holes is the channel's valence edge less the insulator's, and that for electrons is the insulator's conduction edge less the channel's. By our own rule, the glass's valence edge passes over one filled level for every 20 anions, which in oxides usually puts it 0.2 to 0.7 eV under the highest, and with nitrogen can put it further. Its conduction edge passes over up to as many empty levels that are spread over fewer than ten atoms.", "run_times": ["r²SCAN and HSE06 on the channel's crystal in our DFT code (8 atoms): 9 s on 16 vCPUs (AMD EPYC).", "melt, quench and vibrations of the glass with PET-MAD, 6 runs (116 atoms): 1,861 to 2,797 s each on 4 vCPUs (AMD EPYC).", "r²SCAN relaxation of the glass in our DFT code, 6 runs (116 atoms): 190 to 754 s each on 16 vCPUs (AMD EPYC, Intel Xeon).", "levels of the glass in our DFT code, once with HSE06 and twice with dielectric-dependent PBE0, 6 runs (116 atoms): 586 to 992 s each on 16 vCPUs (AMD EPYC, Intel Xeon).", "melt and quench of the insulator on the channel with PET-MAD, 10 runs (237 atoms): 567 to 1,120 s each on 16 vCPUs (AMD EPYC, Intel Xeon).", "r²SCAN relaxation of the stack in our DFT code, 10 runs (237 atoms): 98 to 261 s each on 16 vCPUs (AMD EPYC, Intel Xeon)."]}